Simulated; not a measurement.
{"formula": "Sr2MgBi2", "space_group": "Cmc2_1", "property": "Seebeck coefficient against doping and temperature", "of": {"carriers": "electrons"}, "method": {"name": "Boltzmann equation at a constant relaxation time, on r²SCAN's bands with spin–orbit coupling and without rVV10", "program": "The DFT code and BoltzTraP2 26.3.1", "known_error": "In our tests on 18 doped crystals with gaps under 1 eV in r²SCAN, it missed 76 measured coefficients by 24 μV/K in the median, and nine in ten by under 100. Our checks add no k-points between the lines that a note describes, so a value can occasionally be off by several times what they show, above all where many bands cross near an edge, as in a supercell."}, "notes": ["The undoped values hang on the gap, and the coefficient above all on the assumption that electrons and holes have the same relaxation time. At 300 K they hold only for a perfect crystal, since a real one's defects can outnumber so few carriers.", "Each mass is that of one parabolic band with as many electrons and the same conductivity or Seebeck coefficient. Those are of the electrons alone, and count the undoped crystal's own among them.", "The values without an axis are for grains of all orientations side by side.", "While one sign of carrier conducts, the coefficient depends on how the relaxation time changes with energy, and not on its length. The second set of values has scattering in proportion to the density of states, which in doped crystals missed measurements by more, nearly always falling short, and sometimes had the wrong sign.", "Doping only moves the Fermi level in the static crystal's bands, which is crude at 10²¹ per cm³. Phonon drag and polarons are left out, and whether the crystal can be so doped or so heated isn't calculated.", "The remaining notes are on the crystal's structure and ground state.", "The ground state's two gaps alone don't show whether spin–orbit coupling has inverted the bands.", "Without spin–orbit coupling, the gap in r²SCAN+rVV10 of a compound of Pb, Bi or Po can be far wider than the real one, as it is in PbTe and Bi₂Te₃.", "With spin–orbit coupling a gap in r²SCAN+rVV10 is usually too narrow, unless the bands are inverted, so it needn't be nearer the real one than the gap without."], "caution": "Some of these results are doubtful; see the notes after them.", "structure": {"cell": {"a": 4.862, "b": 18.159, "c": 7.985}, "sites": [["Sr", "4a", 0, 0.0268, 0], ["Sr", "4a", 0, 0.2021, 0.3256], ["Mg", "4a", 0, 0.4047, 0.158], ["Bi", "4a", 0, 0.1725, 0.7499], ["Bi", "4a", 0, 0.4345, 0.7861]], "relaxed_in": "r²SCAN+rVV10", "starting_structure": "a calculated one from the Open Quantum Materials Database"}, "values": {"net_doping_per_cm3": [1e+18, 1e+19, 1e+20, 1e+21], "seebeck_coefficient_microvolt_per_K": {"300 K": [-392, -202, -62, null], "600 K": [-466, -286, -114, -52], "900 K": [-220, -326, -162, -71]}, "seebeck_coefficient_with_scattering_by_density_of_states_microvolt_per_K": {"300 K": [-343, -157, -30, null], "600 K": [-415, -232, -65, 28], "900 K": [-240, -268, -97, 27]}, "seebeck_coefficient_by_axis_microvolt_per_K": {"a": {"300 K": [-389, -199, -63, null], "600 K": [-472, -286, -118, -45], "900 K": [-316, -334, -165, -63]}, "b": {"300 K": [-397, -204, -46, null], "600 K": [-441, -271, -86, -76], "900 K": [-40, -286, -131, -98]}, "c": {"300 K": [-401, -210, -68, null], "600 K": [-464, -294, -121, -61], "900 K": [-114, -325, -168, -84]}}, "conductivity_over_relaxation_time_1e18_per_ohm_m_s": {"300 K": [0.099, 1.0, 9.1, null], "600 K": [0.097, 0.93, 8.4, 45], "900 K": [0.24, 0.87, 7.5, 42]}, "conductivity_over_relaxation_time_by_axis_1e18_per_ohm_m_s": {"a": {"300 K": [0.2, 2.0, 18, null], "600 K": [0.19, 1.8, 17, 92], "900 K": [0.42, 1.7, 15, 85]}, "b": {"300 K": [0.046, 0.47, 4.0, null], "600 K": [0.044, 0.42, 3.4, 12], "900 K": [0.12, 0.36, 2.8, 12]}, "c": {"300 K": [0.054, 0.56, 5.6, null], "600 K": [0.057, 0.55, 5.3, 30], "900 K": [0.17, 0.54, 4.8, 28]}}, "undoped_seebeck_coefficient_microvolt_per_K": {"300 K": -218, "600 K": -145, "900 K": -109}, "undoped_seebeck_coefficient_with_scattering_by_density_of_states_microvolt_per_K": {"300 K": null, "600 K": -203, "900 K": -165}, "undoped_seebeck_coefficient_by_axis_microvolt_per_K": {"a": {"300 K": -605, "600 K": -325, "900 K": -239}, "b": {"300 K": null, "600 K": 79, "900 K": 90}, "c": {"300 K": 251, "600 K": 50, "900 K": 17}}, "undoped_conductivity_over_relaxation_time_1e18_per_ohm_m_s": {"300 K": 3.7e-05, "600 K": 0.02, "900 K": 0.21}, "undoped_conductivity_over_relaxation_time_by_axis_1e18_per_ohm_m_s": {"a": {"300 K": 5.7e-05, "600 K": 0.032, "900 K": 0.35}, "b": {"300 K": 2.2e-05, "600 K": 0.012, "900 K": 0.12}, "c": {"300 K": 3.1e-05, "600 K": 0.016, "900 K": 0.16}}, "undoped_carriers_of_each_sign_per_cm3": {"300 K": 220000000000000.0, "600 K": 1.3e+17, "900 K": 1.6e+18}, "fermi_level_above_the_conduction_band_bottom_eV": {"300 K": [-0.05, 0.02, 0.16, null], "600 K": [-0.16, -0.03, 0.14, 0.5], "900 K": [-0.23, -0.11, 0.11, 0.47]}, "conductivity_mass_in_electron_masses": {"300 K": [0.28, 0.28, 0.31, null], "600 K": [0.3, 0.3, 0.34, 0.63], "900 K": [0.33, 0.34, 0.37, 0.67]}, "seebeck_mass_in_electron_masses": {"300 K": [0.45, 0.45, 0.45, null], "600 K": [0.45, 0.45, 0.46, 0.87], "900 K": [0.47, 0.47, 0.49, 0.81]}, "highest_power_factor_over_relaxation_time_1e10_W_per_m_K2_s": {"300 K": 4.6, "600 K": 12, "900 K": 21}, "doping_at_that_power_factor_per_cm3": {"300 K": 3e+19, "600 K": 9e+20, "900 K": 8e+20}, "seebeck_coefficient_at_that_power_factor_microvolt_per_K": {"300 K": -133, "600 K": -54, "900 K": -77}, "with_a_coefficient_of_at_least_100_microvolt_per_K": {"highest_power_factor_over_relaxation_time_1e10_W_per_m_K2_s": {"600 K": 11, "900 K": 20}, "doping_at_that_power_factor_per_cm3": {"600 K": 6e+19, "900 K": 1e+20}, "seebeck_coefficient_at_that_power_factor_microvolt_per_K": {"600 K": -146, "900 K": -138}}, "gap_of_these_bands_eV": 0.54}, "ground_state": {"method": "r²SCAN+rVV10", "program": "dft", "energy_above_hull_meV_per_atom": 0, "magnetic_order": "none"}, "notes_on_the_results": {"notes": ["The undoped crystal's own electrons and holes change the coefficient by 10 μV/K or more up to 10¹⁸ per cm³ at 600 K and up to 10¹⁹ at 900 K, and the second set's often at heavier doping and lower temperature too. Those values hang on the gap, and on giving electrons and holes the same relaxation time. r²SCAN usually makes a gap too narrow. HSE06 gives these bands a gap of 0.47 eV.", "The bands have a gap of 0.54 eV, against a gap of 1.03 eV without spin–orbit coupling.", "Within 0.3 eV of their bottom, the conduction bands have minima at the zone-boundary point k = (0, 1, 0) (one valley) and at Γ (one valley, 0.02 eV higher). Here k is in the reciprocal axes of the conventional cell. Valleys with a barrier of under 15 meV between them count as one. Where two bands cross, the interpolation can make the crossing look like a valley.", "The sums count the calculated bands' states within 1.2 eV of the band edges, with BoltzTraP2's limit on the Fermi function's argument (fd._FD_XMAX) set to 60. For the second set, our script finds the mean squared velocity at each energy in bins of 0.005 meV, on up to eight randomly shifted k-meshes.", "BoltzTraP2 interpolated the bands from 411 k-points that symmetry leaves distinct, and misses further points near the edges by about 1 meV. The crystal's lattice planes lie up to 9.1 Å apart, so each k-point near a band edge was put on a line of 16 across the zone, at right angles to those planes. As a check, the sums were repeated with lines of half as many, and with a Fourier series that is smoother from one line to the next, each time with other random shifts. That changes the given tables of Seebeck coefficients and conductivities by 4% or less, with a coefficient's size taken as at least 86 μV/K and at most 500. Any that it changes by over 5%, or doesn't give, is null, as is an axis's coefficient wherever its conductivity is. So is any mass or power factor that rests on one, or itself changes by over 10%, or whose best doping isn't settled.", "A Seebeck coefficient is also null where the Fermi level would lie over 0.5 eV beyond the gap, which wasn't calculated.", "The highest power factor is sought among the dopings of 10¹⁷ to 10²¹ per cm³ that give the coefficient the carriers' own sign, and leave the Fermi level within 0.5 eV of the gap. At 600 and 900 K its coefficient is under 100 μV/K in size, so the carriers' own conduction of heat would leave a poor thermoelectric."]}, "run_times": {"this_property": ["r²SCAN single point, 2 runs (10 atoms): 15 s (36 k-points) and 31 s (144 k-points) on 4 vCPUs (AMD EPYC).", "r²SCAN single point with band energies, 2 runs (10 atoms, 36 k-points): 18 s (bands at 8 k-points) and 35 s (bands at 48 k-points) on 4 vCPUs (AMD EPYC).", "r²SCAN+SOC single point with band energies, 4 runs (10 atoms, 36 k-points): from 28 s (bands at 30 k-points) to 58 s (bands at 79 k-points) on 16 vCPUs, summing to 2.8 min.", "r²SCAN+SOC single point with band energies (10 atoms, 36 k-points, bands at 241 k-points): 2.7 min on 16 vCPUs (Intel Xeon).", "BoltzTraP2, band interpolation and Boltzmann transport, 3 runs (10 atoms, 16 bands): from 20 s to 30 s (both of those: 411 irreducible k-points) on 4 vCPUs (Intel Xeon), summing to 78 s.", "BoltzTraP2, band interpolation and search for valleys (10 atoms, 16 bands, 176 irreducible k-points): 6 s on 4 vCPUs (Intel Xeon).", "Together these used 1.7 vCPU-hours."]}}